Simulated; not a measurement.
{"formula": "RbKAl2Sn2", "space_group": "P4mm", "property": "band gap", "method": {"name": "HSE06, without phonons or spin–orbit coupling, but for the values that name the coupling", "program": "dft", "known_error": "In our tests HSE06 closed several narrow gaps, of up to 0.3 eV, and an optical one of 0.75 eV. A zero can also be false where the real crystal has a lower symmetry."}, "values": {"band_gap_eV": 0.0, "band_gap_with_spin_orbit_eV": 0.0}, "structure": {"cell": {"a": 4.616, "c": 8.834}, "sites": [["Rb", "1a", 0, 0, 0], ["K", "1b", 0.5, 0.5, 0.3131], ["Al", "2c", 0.5, 0, 0.6444], ["Sn", "1a", 0, 0, 0.4555], ["Sn", "1b", 0.5, 0.5, 0.8315]], "relaxed_in": "r²SCAN", "starting_structure": "a calculated one from the Open Quantum Materials Database"}, "ground_state": {"method": "r²SCAN", "program": "dft", "energy_above_hull_meV_per_atom": 33, "band_gap_eV": 0.0, "band_gap_with_spin_orbit_eV": 0.0, "magnetic_order": "none"}, "notes_on_the_results": {"notes": ["When HSE06 is made self-consistent with spin–orbit coupling, any gap is still under 0.05 eV."]}, "run_times": {"this_property": ["HSE06 single point with band energies (6 atoms, 72 k-points, bands at 5 k-points): 30 s on 16 vCPUs (Intel Xeon).", "HSE06+SOC single point with band energies (6 atoms, 72 k-points, bands at 1 k-point): 90 s on 16 vCPUs (Intel Xeon).", "Together these used 32 vCPU-minutes."]}}